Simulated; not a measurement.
{"formula": "K3HgZn2F9", "space_group": "P-3m1", "property": "relaxed structure and formation energy", "method": {"name": "r²SCAN", "program": "dft", "known_error": "On oxides and halides in our tests, it missed measured formation enthalpies by 0.07 eV per atom and volumes by 1% on average. Its competing phases and elements may have used any of our builds. Put on one zero, their energies agreed within 0.13 meV per atom in nine of ten, but about one magnetic run in fifty ended in another state."}, "notes": ["A learned potential took the relaxation's first steps, and DFT finished it. No distortion of lower symmetry was looked for, except any that an order of spins or orbitals brings, so the crystal may be unstable against one.", "The values with spin–orbit coupling rest on a further run, with no atom moved. All the others leave it out.", "The hull is built from a list of measured and predicted phases of these elements, in the same method. Most of those were relaxed by a learned potential and then loosely by DFT, which in a few left the potential's cell as it was.", "A label such as K1 counts that element's sites, in the structure's order.", "The formation energy is relative to bcc K, solid Hg, hcp Zn and F₂ molecules.", "Our list of phases has no other structure of this formula, so none was compared.", "The gap of a halide in r²SCAN is typically 25 to 35% too narrow, by our tests."], "values": {"formation_energy_eV_per_atom": -2.596, "energy_above_hull_meV_per_atom": 21, "cohesive_energy_eV_per_atom": 3.52, "band_gap_eV": 2.71, "gap_is_direct": false, "least_direct_gap_eV": 3.08, "density_g_per_cm3": 4.64, "volume_Å3_per_atom": 14.79, "magnetic_order": "none", "formation_energy_with_spin_orbit_eV_per_atom": -2.592, "band_gap_with_spin_orbit_eV": 2.66, "least_direct_gap_with_spin_orbit_eV": 3.03, "dimensions_of_bonding": 3, "is_polar": false, "nearest_neighbours_Å": {"Zn–F": 2.0, "Hg–F": 2.26, "K–F": 2.91}, "neighbours": {"K1": "12 F (6 at 2.91 and 6 at 2.94 Å) [KF₁₂ cuboctahedron]", "K2": "12 F (3 at 2.92, 6 at 2.95 and 3 at 3.16 Å) [KF₁₂ cuboctahedron]", "Hg": "6 F at 2.26 Å [HgF₆ octahedron, angles 86 to 94°]", "Zn": "6 F (3 at 2.00 and 3 at 2.03 Å) [ZnF₆ octahedron]", "F1": "2 Zn at 2.03 Å (180° apart) and 4 K (2 at 2.92 and 2 at 2.94 Å)", "F2": "1 Zn at 2.00 Å, 1 Hg at 2.26 Å (Zn–F–Hg 178°) and 4 K (1 at 2.91, 2 at 2.95 and 1 at 3.16 Å)"}, "shortest_distances_of_other_pairs_Å": {"K–Zn": 3.49, "K–Hg": 3.65}, "lowest_mixture_of_other_formulas": [{"formula": "KZnF3", "space_group": "Pm-3m", "share_of_atoms": 0.667, "formation_energy_eV_per_atom": -2.836, "structure_is_from": "the Materials Project"}, {"formula": "KHgF3", "space_group": "Pmma", "share_of_atoms": 0.333, "formation_energy_eV_per_atom": -2.177, "structure_is_from": "Alexandria"}], "energy_above_that_mixture_meV_per_atom": 21}, "structure": {"cell": {"a": 5.889, "c": 7.385}, "sites": [["K", "1a", 0, 0, 0], ["K", "2d", "1/3", "2/3", 0.321], ["Hg", "1b", 0, 0, 0.5], ["Zn", "2d", "1/3", "2/3", 0.8486], ["F", "3e", 0.5, 0, 0], ["F", "6i", 0.1749, 0.8251, 0.6886]], "relaxed_in": "r²SCAN", "before_relaxation": {"source": "a calculated one from the Alexandria database", "space_group": "P-3m1", "cell": {"a": 6.011, "c": 7.516}, "sites": [["K", "1a", 0, 0, 0], ["K", "2d", "1/3", "2/3", 0.3213], ["Hg", "1b", 0, 0, 0.5], ["Zn", "2d", "1/3", "2/3", 0.8479], ["F", "3e", 0.5, 0, 0], ["F", "6i", 0.1749, 0.8251, 0.6877]]}}, "notes_on_the_results": {"notes": ["Through its 6 F, Hg shares corners with 6 Zn. Through its 6 F, Zn shares corners with 3 Hg and 3 Zn (Zn–F–Zn 180°). That count leaves out K.", "No moments survive from a start with parallel spins.", "The band gap is indirect, from A to Γ. The least direct gap lies at a point near k = (0.06, 0, 0.16). Here k is in the reciprocal axes of the conventional cell."]}, "run_times": {"relaxation_and_ground_state": ["The learned potential PET-MAD, first guess at the structure, which DFT may not use (15 atoms): 12 s on 4 vCPUs (AMD EPYC).", "r²SCAN single point, 3 runs (15 atoms): from 6 s (36 k-points) to 28 s (240 k-points) on 4 vCPUs (Intel Xeon), summing to 55 s.", "r²SCAN relaxation (15 atoms, 48 k-points, 5 steps): 24 s on 4 vCPUs (Intel Xeon).", "r²SCAN single point with band energies, 3 runs (15 atoms, 48 k-points): from 17 s (bands at 12 k-points) to 25 s (bands at 38 k-points) on 4 vCPUs (Intel Xeon), summing to 60 s.", "r²SCAN+SOC single point with band energies (15 atoms, 36 k-points, bands at 10 k-points): 6 s on 16 vCPUs (AMD EPYC).", "Together these used 12 vCPU-minutes."]}}